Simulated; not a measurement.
{"formula": "Cu", "space_group": "Fm-3m", "property": "the bulk modulus, at the volume where the RPA's energy is least", "method": {"name": "the RPA on the bulk modulus, starting from the crystal as relaxed in r²SCAN", "program": "VASP 6.6.1; our DFT code", "by_quantity": ["bulk modulus: RPA"], "in_general": "Exact exchange plus correlation in the random-phase approximation (RPA), on r²SCAN's orbitals, at five volumes, without vibrations. The ground state's own method gives the curve's shape. Against measurements listed by Goldzak et al. (2022) and Levämäki et al. (2014), it missed on average by 2% for seven simple insulators, 4% for ten nonmagnetic transition metals and 7% for five soft metals. r²SCAN missed by 3, 8 and 6%. VASP gives the exchange and correlation energies, or our DFT code for a soft metal, and in a check the other repeats them. Our own scripts choose the cells, combine and extrapolate the runs, and fit the curve.", "caveats": ["The error is judged from the energies' scatter and their changes with the settings, and from the error of the volume, on which a modulus depends steeply. It leaves out the RPA's own error."]}, "notes": ["VASP calculated the energy by the RPA, with exact exchange, on r²SCAN's orbitals, at 9.37, 10.35, 11.44, 12.64 and 13.97 Å³ per atom.", "The error is judged from the energies' scatter and their changes with the settings, and from the error of the volume, on which a modulus depends steeply. It leaves out the RPA's own error. The calculations went as far as 512 k-points."], "values": {"bulk_modulus_by_the_RPA_in_GPa": 154}, "structure": {"cell": {"a": 3.577}, "sites": [["Cu", "4a", 0, 0, 0]], "relaxed_in": "r²SCAN", "starting_structure": "a measured one from the Crystallography Open Database"}, "notes_on_the_results": {"notes": ["Bulk modulus by the RPA: 154 ± 19 GPa, at zero pressure and without vibrations. That is at 11.75 Å³ per atom, where its energy is least.", "From the same cells r²SCAN gives 163 GPa, at its own 11.44 Å³ per atom, and 142 at the RPA's volume. The two methods' own moduli differ by no more than the error, so this doesn't settle which is the larger.", "At those volumes the RPA's energy lies 351, 63, 0, 5 and 118 meV per atom above the lowest of them, and r²SCAN's figures are 285, 64, 0, 52 and 190.", "r²SCAN's curve is scaled and tilted to fit the RPA's energies, which scatter about it by 18.6 meV per atom. The symmetry is kept, so nothing here tests whether the crystal is stable."], "on_the_method": {"uncertainty_of_the_calculation": {"bulk modulus": "18 GPa"}}}, "run_times": {"this_calculation": ["Our DFT code, r²SCAN relaxation in a fixed cell, 5 runs (1 atom, 26×26×26 k-mesh, 1 step): 6 to 9 s each on 4 vCPUs (Intel Xeon), summing to 38 s."]}}